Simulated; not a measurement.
{"title": "Sb(CH₃)₃(g) → Sb(CH₃)₂* + CH₃*, at the two atoms of one dimer (bare In and bare P) on InP(001)-2×4 with mixed dimers", "sort": "dissociative adsorption", "process": "epitaxy on InP from the vapour, or its doping, pretreatment or contamination", "equation": "Sb(CH₃)₃(g) → Sb(CH₃)₂* + CH₃*", "surface": "InP(001)-2×4 with mixed dimers: one In–P dimer on a whole layer of paired In atoms. It is clean. The site is the two atoms of one dimer (In and P), which are bare. In the equation, * marks a group on the surface.", "molecules": ["trimethylantimony"], "series": [{"series": "dissociative adsorption, as the reaction changes (crystal: InP; face: (001)-2×4 with mixed dimers; cover of the other sites: none; at the two atoms of one dimer (bare In and bare P))", "what_changes": "the reaction", "here": "Sb(CH₃)₃(g) → Sb(CH₃)₂* + CH₃*"}, {"series": "dissociative adsorption, as the crystal changes (reaction: Sb(CH₃)₃(g) → Sb(CH₃)₂* + CH₃*; face: (001)-2×4 with mixed dimers; cover of the other sites: none; site: the two atoms of one dimer)", "what_changes": "the crystal", "here": "InP, at the two atoms of one dimer (bare In and bare P)"}, {"series": "dissociative adsorption, as the face changes (reaction: Sb(CH₃)₃(g) → Sb(CH₃)₂* + CH₃*; crystal: InP; cover of the other sites: none)", "what_changes": "the face", "here": "(001)-2×4 with mixed dimers, at the two atoms of one dimer (bare In and bare P)"}], "method": {"slab": "The slab has 7 atomic layers, and was built at the bulk's r²SCAN+rVV10 lattice constants. Its lowest two layers are held, as is the underside's ending of H on three dangling bonds in four. The top's reconstruction and cover were chosen, and weren't tested against others. For this record DFT relaxed all but the 56 held atoms of the slab's 124 (In₅₀P₅₀H₂₄), in a periodic cell of 16.65 by 16.65 Å at 90° (2.77 nm²) that is 27.5 Å high.", "dft": "Plane-wave PAW DFT in our DFT code, with a cutoff of 510 eV (around which the plane waves fade out), the single k-point (0.25, 0.25), Gaussian smearing of 0.02 eV and a dipole correction. Each gas is one molecule in a box, at the same cutoff. Structures were converged on r²SCAN+rVV10's own forces, to 0.03 eV/Å unless a doubt says otherwise, by our optimiser, in which a learned potential only chooses the next point. Each energy is then a single point with a search for lower electronic states, magnetic ones included. The values in HSE06-D3(BJ), rev-vdW-DF2 and RPBE are such single points on r²SCAN+rVV10's structures, and not those methods' own minima or saddles. RPBE has no dispersion term, so can put a state that dispersion binds, as it does a large adsorbed molecule, far too high.", "search": "Paths were searched with the potential PET-MAD (PET-MAD-S 1.6, learned from r²SCAN without spin), with D3(BJ) added. From 2 choices of reacting atoms it relaxed 137 poses with the bonds half made, tried to climb from 21 of them to saddles, and drove the bonds from 10 other starts, and found 15 paths, repeats included. The choices were of these sorts: Sb(CH₃)₂ goes to the In atom and CH₃ to the P atom; Sb(CH₃)₂ goes to the P atom and CH₃ to the In atom. 2 of the lowest paths were then tried in DFT. The record gives one that runs downhill from the gas if there is one, and otherwise the lowest, preferring those without side reactions. Each saddle has a negative curvature in DFT, and was followed down on both sides. A lower path, or another reaction altogether, may exist. Any barrier between the gas and the path's start wasn't searched for in DFT.", "zero_point_terms": "They are harmonic, from the vibrations of 19 atoms at and around the reacting bonds, with all the others held. Each is for r²SCAN+rVV10's own states, and needn't suit a method whose value is between others.", "warnings": "The optimiser's points go through the program's interface for dynamics, which can warn of a trajectory's energy whenever the search jumps to an unrelated structure. A real change of electronic state at a given structure shows against its single point, and is then listed as a doubt."}, "known_errors": ["This sort of step missed our check against measurements. Against 3 measured activation energies of hydrides' and HCl's sticking on Si(001) and Ge(001), with zero-point terms added and the lowest of our mechanisms for each, r²SCAN+rVV10 was off by 0.33 eV on average (98% of their mean size), and too low in each. On the same structures the error was 0.26 eV (77%) in HSE06-D3(BJ), 0.21 eV (62%) in rev-vdW-DF2, 0.19 eV (57%) in RPBE. An apparent activation energy of sticking is only a rough measure of the saddle's energy from the gas.", "In 94 random steps of this kind, a second search with two to four times the tries found a path more than 0.1 eV lower, or one with no barrier, in 6, where barriers averaged 1.0 eV. Six slower ones hadn't ended, and neither search can find a mechanism that wasn't among its routes.", "On our structures, mostly of non-metals, VASP's single points repeated 133 of r²SCAN+rVV10's barriers to 0.008 eV on average (1% of their mean size), and 159 reaction energies to 0.012 eV (1%). A finer k-mesh moved such values by under 0.01 eV on average (under 1%), and by 0.17 eV at most.", "Energies are electronic ones, extrapolated to no smearing, with no zero-point, thermal or entropy terms and no spin–orbit coupling. They hold for this slab and coverage, and the slab's size wasn't varied for this case."], "reacting_bonds": {"site_and_mechanism": "Sb(CH₃)₂ goes to the In atom and CH₃ to the P atom", "bonds_to_form": ["Sb125–In2", "C126–P3"], "bonds_to_break": ["Sb125–C126"]}, "outcome": "One saddle was found on the path.", "values": [{"quantity": "barrier", "definition": "The energy of the saddle less that of the adsorbed complex. The path itself starts 0.04 eV above the latter, and no barrier between those two was calculated.", "eV": {"r²SCAN+rVV10": 2.48, "HSE06-D3(BJ)": 2.62, "rev-vdW-DF2": 2.25, "RPBE": 2.34}, "agreement": "The slab's 3 methods with dispersion span 0.37 eV, or 15% of r²SCAN+rVV10's value.", "zero_point_term_to_add_eV": {"r²SCAN+rVV10": -0.06}}, {"quantity": "saddle's energy from the gas", "definition": "The energy of the saddle less that of the reactants apart. It's negative where the saddle lies below the gas's level.", "eV": {"r²SCAN+rVV10": 1.66, "HSE06-D3(BJ)": 1.63, "rev-vdW-DF2": 1.58, "RPBE": 2.1}, "agreement": "The slab's 3 methods with dispersion agree on the sign, and span 0.08 eV, or 5% of r²SCAN+rVV10's value. RPBE, without dispersion, has the same sign as r²SCAN+rVV10.", "zero_point_term_to_add_eV": {"r²SCAN+rVV10": -0.02}}, {"quantity": "reverse barrier", "definition": "The energy of the saddle less that of the path's end.", "eV": {"r²SCAN+rVV10": 2.82, "HSE06-D3(BJ)": 3.0, "rev-vdW-DF2": 2.64, "RPBE": 2.66}, "agreement": "The slab's 3 methods with dispersion span 0.36 eV, or 13% of r²SCAN+rVV10's value.", "zero_point_term_to_add_eV": {"r²SCAN+rVV10": -0.07}}, {"quantity": "adsorption energy", "definition": "The energy of the adsorbed complex less that of the reactants apart. It's negative where the gas binds, before it reacts. Only places near the reacting sites were searched.", "eV": {"r²SCAN+rVV10": -0.82, "HSE06-D3(BJ)": -0.99, "rev-vdW-DF2": -0.67, "RPBE": -0.24}, "agreement": "The slab's 3 methods with dispersion agree on the sign, and span 0.32 eV, or 39% of r²SCAN+rVV10's value. RPBE, without dispersion, has the same sign as r²SCAN+rVV10.", "zero_point_term_to_add_eV": {"r²SCAN+rVV10": 0.04}}, {"quantity": "reaction energy", "definition": "The energy of the path's end less that of the reactants apart. It's negative where the step releases energy. The product is the minimum in which this path ends, and may not be the lowest.", "eV": {"r²SCAN+rVV10": -1.16, "HSE06-D3(BJ)": -1.37, "rev-vdW-DF2": -1.06, "RPBE": -0.56}, "agreement": "The slab's 3 methods with dispersion agree on the sign, and span 0.31 eV, or 27% of r²SCAN+rVV10's value. RPBE, without dispersion, has the same sign as r²SCAN+rVV10.", "zero_point_term_to_add_eV": {"r²SCAN+rVV10": 0.05}}], "rate_constants": {"about": "log₁₀ of rates in s⁻¹ over one saddle at one site, by harmonic transition-state theory. Each takes its method's energies, and r²SCAN+rVV10's quantum vibrations of the atoms that the zero-point terms cover, with those under 50 cm⁻¹ raised to that. The spread is that of the methods with dispersion. It isn't the whole error, since tunnelling, other paths, anharmonic motion and the other atoms' entropy are left out. None is given where a barrier is too low for the theory, or from a molecule that the method binds by under 3kT. They haven't been checked against measurements, and aren't rates of growth or etching.", "tables": [{"of": "From the gas over the saddle. It's for a free site and an ideal gas at 1 Torr, and holds while adsorbed molecules mostly desorb again. None is given where they would mostly fill the site.", "rates": [{"celsius": 400, "log10_per_second": {"r²SCAN+rVV10": -11.3, "HSE06-D3(BJ)": -11.0, "rev-vdW-DF2": -10.6, "RPBE": -14.5}, "spread_in_decades": 0.7}, {"celsius": 550, "log10_per_second": {"r²SCAN+rVV10": -8.8, "HSE06-D3(BJ)": -8.6, "rev-vdW-DF2": -8.3, "RPBE": -11.5}, "spread_in_decades": 0.5}, {"celsius": 700, "log10_per_second": {"r²SCAN+rVV10": -7.1, "HSE06-D3(BJ)": -7.0, "rev-vdW-DF2": -6.7, "RPBE": -9.4}, "spread_in_decades": 0.4}]}, {"of": "From the adsorbed complex over the saddle. The molecule can desorb instead, so this doesn't rank gases by how readily they react.", "rates": [{"celsius": 400, "log10_per_second": {"r²SCAN+rVV10": -5.4, "HSE06-D3(BJ)": -6.4, "rev-vdW-DF2": -3.6, "RPBE": -4.3}, "spread_in_decades": 2.8}, {"celsius": 550, "log10_per_second": {"r²SCAN+rVV10": -2.0, "HSE06-D3(BJ)": -2.9, "rev-vdW-DF2": -0.6, "RPBE": null}, "spread_in_decades": 2.3}, {"celsius": 700, "log10_per_second": {"r²SCAN+rVV10": 0.3, "HSE06-D3(BJ)": -0.4, "rev-vdW-DF2": 1.5, "RPBE": null}, "spread_in_decades": 1.9}]}, {"of": "Backwards from the path's end over the saddle.", "rates": [{"celsius": 400, "log10_per_second": {"r²SCAN+rVV10": -7.5, "HSE06-D3(BJ)": -8.8, "rev-vdW-DF2": -6.1, "RPBE": -6.2}, "spread_in_decades": 2.7}, {"celsius": 550, "log10_per_second": {"r²SCAN+rVV10": -3.6, "HSE06-D3(BJ)": -4.7, "rev-vdW-DF2": -2.5, "RPBE": -2.6}, "spread_in_decades": 2.2}, {"celsius": 700, "log10_per_second": {"r²SCAN+rVV10": -1.0, "HSE06-D3(BJ)": -1.9, "rev-vdW-DF2": 0.0, "RPBE": -0.1}, "spread_in_decades": 1.9}]}]}, "states": {"about": "All of these are r²SCAN+rVV10's, unless a key names another method. An atom's number is its place in the cell, and a bonded neighbour is any atom within about 1.3 times the sum of the covalent radii, which at a saddle can be a mere contact. Energies count from the surface before the step, with any arriving gas far away. An imaginary wavenumber is from DFT's curvature along a direction that the optimiser's model gave, so its size is a lower limit. A slab's gap and edges are those of the whole thin slab at its k-points, surface states and underside included, so they aren't the material's own. Those points omit Γ, so they can overstate even the slab's gap, and serve only to compare states. Where a molecule has no bound empty level, its LUMO is a state of its box. The dipole is the whole cell's, and is positive where its positive end is on top.", "in_order": [{"state": "the surface before the step", "is": "a minimum", "bonded_neighbours_Å": {"In2": "P3 2.56, In11 2.82, In10 2.82", "P3": "In15 2.56, In14 2.56, In2 2.56"}, "bader_charges_e": {"In2": 0.45, "P3": -0.83}, "gap_eV": {"r²SCAN+rVV10": 1.38, "HSE06-D3(BJ)": 1.7}, "band_edges_from_the_vacuum_eV": {"r²SCAN+rVV10": {"highest_filled": -4.67, "lowest_empty": -3.29}, "HSE06-D3(BJ)": {"highest_filled": -4.77, "lowest_empty": -3.07}}, "dipole_e_Å": 0.25}, {"state": "the arriving gas", "is": "a molecule of SbC₃H₉", "lengths_Å": {"Sb125–C126": 2.16}, "bonded_neighbours_Å": {"Sb125": "C134 2.16, C130 2.16, C126 2.16", "C126": "H129 1.09, H127 1.09, H128 1.09, Sb125 2.16"}, "bader_charges_e": {"Sb125": 1.08, "C126": -0.37}, "homo_lumo_gap_eV": {"r²SCAN+rVV10": 5.38, "HSE06-D3(BJ)": 5.57}}, {"state": "the adsorbed complex", "is": "a minimum off the path, the lowest that was found with the gas whole, which may lie at another site", "energy_eV": -0.82, "lengths_Å": {"Sb125–C126": 2.14, "Sb125–In2": 2.95, "Sb125–In11": 4.52}, "bonded_neighbours_Å": {"In2": "P3 2.58, In11 2.82, In10 2.83, Sb125 2.95", "In11": "P27 2.62, P31 2.63, In2 2.82, In12 2.88", "Sb125": "C130 2.14, C126 2.14, C134 2.15, In2 2.95", "C126": "H127 1.09, H128 1.09, H129 1.09, Sb125 2.14"}, "bader_charges_e": {"In2": 0.42, "In11": 0.41, "Sb125": 1.11, "C126": -0.38, "sum over the atoms from the gas": 0.18}, "gap_eV": {"r²SCAN+rVV10": 1.38, "HSE06-D3(BJ)": 1.72}, "dipole_e_Å": 1.02}, {"state": "the path's start", "is": "a minimum", "energy_eV": -0.78, "lengths_Å": {"Sb125–In2": 2.92, "C126–P3": 4.41, "Sb125–C126": 2.14}}, {"state": "the saddle", "is": "a saddle", "energy_eV": 1.66, "lengths_Å": {"Sb125–In2": 2.83, "C126–P3": 2.73, "Sb125–C126": 2.86}, "angles_deg": {"C126–Sb125–In2": 100, "Sb125–C126–P3": 73}, "imaginary_wavenumber_per_cm": 413, "bonded_neighbours_Å": {"In2": "P3 2.62, In10 2.81, In11 2.82, Sb125 2.83", "P3": "In14 2.56, In15 2.56, In2 2.62", "Sb125": "C130 2.16, C134 2.19, In2 2.83", "C126": "H129 1.08, H128 1.08, H127 1.08"}, "bader_charges_e": {"In2": 0.34, "P3": -0.75, "Sb125": 0.72, "C126": -0.14, "sum over the atoms from the gas": -0.01}, "gap_eV": {"r²SCAN+rVV10": 1.02, "HSE06-D3(BJ)": 1.37}, "dipole_e_Å": 0.55}, {"state": "the path's end", "is": "a minimum", "energy_eV": -1.16, "lengths_Å": {"Sb125–In2": 2.81, "C126–P3": 1.86, "Sb125–C126": 4.26}, "bonded_neighbours_Å": {"In2": "P3 2.69, Sb125 2.81, In10 2.84, In11 2.85", "P3": "C126 1.86, In14 2.60, In15 2.60, In2 2.69", "Sb125": "C134 2.18, C130 2.18, In2 2.81", "C126": "H128 1.09, H127 1.09, H129 1.09, P3 1.86"}, "bader_charges_e": {"In2": 0.36, "P3": -0.11, "Sb125": 0.58, "C126": -0.5, "sum over the atoms from the gas": -0.56}, "gap_eV": {"r²SCAN+rVV10": 1.32, "HSE06-D3(BJ)": 1.66}, "dipole_e_Å": 0.28}]}, "structures": {"about": "Positions in Å of the reacting groups and the atoms that hold them, with the vacuum along +z. The slab is periodic in its plane, so two bonded atoms may be printed a cell apart. The minima and saddles are r²SCAN+rVV10's.", "the path's start": "In2 8.37 7.34 15.66; P3 8.39 9.94 15.83; In10 6.08 6.28 14.42; In11 10.68 6.32 14.41; In14 6.49 10.33 14.17; In15 10.30 10.30 14.16; Sb125 8.76 7.23 18.56; C126 7.45 8.35 19.83; H127 6.49 7.84 19.90; H128 7.89 8.43 20.82; H129 7.31 9.34 19.40; C130 10.59 8.24 19.00; H131 11.42 7.64 18.63; H132 10.59 9.20 18.49; H133 10.69 8.38 20.08; C134 9.04 5.48 19.77; H135 8.13 4.88 19.77; H136 9.86 4.89 19.36; H137 9.28 5.78 20.79", "the saddle": "In2 8.38 7.18 15.87; P3 8.39 9.78 15.61; In10 6.12 6.28 14.45; In11 10.65 6.33 14.44; In14 6.38 10.34 14.14; In15 10.40 10.32 14.13; Sb125 8.60 8.17 18.51; C126 7.95 10.91 18.06; H127 6.88 10.87 17.89; H128 8.23 10.91 19.10; H129 8.47 11.66 17.47; C130 10.67 8.78 18.38; H131 11.29 7.91 18.15; H132 10.77 9.52 17.59; H133 10.97 9.20 19.33; C134 9.00 6.76 20.15; H135 8.09 6.22 20.40; H136 9.76 6.06 19.82; H137 9.36 7.31 21.02", "the path's end": "In2 8.38 7.14 16.10; P3 8.38 9.77 15.57; In10 6.22 6.29 14.47; In11 10.55 6.31 14.46; In14 6.30 10.34 14.11; In15 10.47 10.31 14.11; Sb125 8.76 6.91 18.88; C126 8.39 10.78 17.13; H127 7.52 10.52 17.74; H128 9.29 10.55 17.71; H129 8.37 11.84 16.91; C130 10.81 7.66 18.78; H131 11.33 7.20 17.93; H132 10.81 8.74 18.66; H133 11.32 7.40 19.70; C134 9.38 4.83 18.69; H135 8.52 4.20 18.46; H136 10.11 4.74 17.88; H137 9.83 4.51 19.63"}, "run_times": ["relaxations with the learned potential PET-MAD and D3(BJ) (124 atoms): 37 s on 8 vCPUs (AMD EPYC).", "search for the step's paths with the learned potential PET-MAD and D3(BJ) (137 atoms): 3,524 s on 16 vCPUs (AMD EPYC).", "r²SCAN+rVV10 relaxation in our DFT code, with the learned potential PET-MAD choosing the steps, 4 runs (124 to 137 atoms): 104 to 320 s each on 16 vCPUs (AMD EPYC, Intel Xeon).", "r²SCAN+rVV10 single point in our DFT code, with a search for lower electronic states, 7 runs (124 to 137 atoms): 210 to 949 s each on 16 vCPUs (AMD EPYC, Intel Xeon).", "r²SCAN+rVV10 relaxation of a molecule in our DFT code, with the learned potential PET-MAD choosing the steps (13 atoms): 42 s on 8 vCPUs (AMD EPYC).", "r²SCAN+rVV10 single point of a molecule in our DFT code, with a search for lower electronic states (13 atoms): 45 s on 8 vCPUs (AMD EPYC).", "r²SCAN+rVV10 search for saddles and their ends in our DFT code, with the learned potential PET-MAD choosing the steps (137 atoms): 1,455 s on 16 vCPUs (AMD EPYC).", "rev-vdW-DF2 single point of a molecule in our DFT code, with a search for lower electronic states (13 atoms): 38 s on 8 vCPUs (Intel Xeon).", "RPBE single point of a molecule in our DFT code, with a search for lower electronic states (13 atoms): 15 s on 8 vCPUs (Intel Xeon).", "HSE06-D3(BJ) single point of a molecule in our DFT code, with a search for lower electronic states (13 atoms): 32 s on 8 vCPUs (Intel Xeon).", "rev-vdW-DF2 single point in our DFT code, with a search for lower electronic states (124 atoms): 137 s on 16 vCPUs (AMD EPYC).", "RPBE single point in our DFT code, with a search for lower electronic states (124 atoms): 253 s on 16 vCPUs (Intel Xeon).", "HSE06-D3(BJ) single point in our DFT code, with a search for lower electronic states (124 atoms): 2,282 s on 16 vCPUs (Intel Xeon).", "rev-vdW-DF2 single points on 3 structures in our DFT code, with a search for lower electronic states (137 atoms): 719 s on 16 vCPUs (AMD EPYC).", "RPBE single points on 3 structures in our DFT code, with a search for lower electronic states (137 atoms): 1,417 s on 16 vCPUs (Intel Xeon).", "HSE06-D3(BJ) single points on 3 structures in our DFT code, with a search for lower electronic states (137 atoms): 9,317 s on 16 vCPUs (Intel Xeon).", "r²SCAN+rVV10 force constants by finite differences in our DFT code, 4 runs (124 to 137 atoms): 1,588 to 9,674 s each on 16 vCPUs (Intel Xeon).", "r²SCAN+rVV10 force constants by finite differences in our DFT code (13 atoms): 447 s on 8 vCPUs (AMD EPYC 9755)."]}